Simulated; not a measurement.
{"formula": "Rb4IrF10", "space_group": "I4/m", "property": "electric field gradients and quadrupole couplings", "method": {"name": "r²SCAN", "program": "dft", "known_error": "These runs use the DFT code's usual PAW data, as the ground state did."}, "notes": ["The gradients are for atoms at rest. Vzz is the tensor's principal value of largest size. A coupling is the size of eQVzz/h, for the isotope's tabulated quadrupole moment Q (Stone, IAEA, INDC(NDS)-0833, 2021). A site's number counts its element's sites in the structure's order.", "Spin–orbit coupling is left out, which can move the gradients at and beside Ir. In our tests it moved some heavy elements' by next to nothing, and Bi's in Bi₂Se₃ by over half.", "The gradients are those of the magnetic state, whose order, uneven filling of the orbitals or slight distortion can give a site a gradient or an asymmetry that the structure's symmetry forbids. Where it makes a site's atoms differ, the largest is given. An NQR line leaves out the hyperfine field of that order, which would split it.", "The gradient at Ir depends on how its open d shell is filled, which spin–orbit coupling, left out here, can change. In our tests on four salts of Fe with nearly degenerate d orbitals, the splittings were mostly 1.6 to 3 times too large.", "The remaining notes are on the crystal's structure and ground state.", "Without a U, r²SCAN can turn an insulating oxide or halide with moments into a metal.", "r²SCAN can give a metal moments that are too large, or that the real one lacks, and can choose the wrong order."], "caution": "Some of these results are doubtful; see the notes after them.", "structure": {"cell": {"a": 9.695, "c": 6.051}, "sites": [["Rb", "8h", 0.2035, 0.3931, 0], ["Ir", "2a", 0, 0, 0], ["F", "4d", 0, 0.5, 0.25], ["F", "16i", 0.0746, 0.1495, 0.1905]], "relaxed_in": "r²SCAN", "starting_structure": "a calculated one from the Alexandria database"}, "values": {"sites": {"Rb": {"Vzz_1e21_V_per_m2": -4.19, "asymmetry": 0.96, "isotope": "87Rb", "quadrupole_coupling_size_MHz": 13.5, "highest_NQR_line_MHz": 7.73}, "Ir": {"Vzz_1e21_V_per_m2": 27.4, "asymmetry": 0.0, "Vzz_axis": "along c", "isotope": "191Ir", "quadrupole_coupling_size_MHz": 540, "highest_NQR_line_MHz": 270}, "F1": {"Vzz_1e21_V_per_m2": 11.5, "asymmetry": 0.0}, "F2": {"Vzz_1e21_V_per_m2": 22.8, "asymmetry": 0.1}}}, "ground_state": {"method": "r²SCAN", "program": "dft", "energy_above_hull_meV_per_atom": 57, "magnetic_order": "ferromagnetic"}, "notes_on_the_results": {"notes": ["By Löwdin's projections in the DFT code, Ir's d orbitals hold 6.32 electrons, and dxy + dx²−y² − (dxz + dyz)/2 − dz² is +0.30, with z along the axis of Vzz. These counts move charge from anions to cations, so they compare only between sites with like neighbours, and to about 0.03 electron. A positive imbalance makes Vzz more positive, but uneven p orbitals, which aren't counted, often outweigh it.", "The gradient at Ir is less sure than the known error says.", "At Rb, F1 and F2, a coarser mesh of k-points may change the gradient by up to a quarter, or by 0.04 × 10²¹ V/m² where it is small.", "Where the asymmetry is near 1, Vzz's sign and axis say little.", "The remaining notes are on the crystal's structure and ground state.", "The Ir ions lie on a symmetry axis and, by a rough count from the net moment, may have their d level partly filled. Uniform strains that split it led to no clearly lower state, but no run started from a Jahn–Teller distortion that alternates from ion to ion. So r²SCAN could have missed a gap that needs such a distortion, or an order of the orbitals or charges.", "The ground state's Fermi level lies about 0.1 eV below a gap of about 2.7 eV, with 1 hole between them for every 15 atoms."]}, "run_times": {"this_property": ["r²SCAN single point with electric field gradients (15 atoms, 768 k-points, spin-polarised): 27 s on 16 vCPUs (Intel Xeon).", "r²SCAN single point with electric field gradients on a coarser k-mesh as a check (15 atoms, 320 k-points, spin-polarised): 91 s on 4 vCPUs (Intel Xeon).", "r²SCAN single point (15 atoms, 320 k-points, spin-polarised): 63 s on 16 vCPUs (Intel Xeon).", "Together these used 30 vCPU-minutes."]}}